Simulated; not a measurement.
{"formula": "Y3Fe5O12", "space_group": "Ia-3d", "property": "the gap in a hybrid made for molecules, with unscreened exchange at long range", "method": {"name": "a long-range corrected hybrid, starting from the crystal as relaxed in r²SCAN+U (U = 2.5 eV on Fe)", "program": "dft", "settings": {"hybrid": "LC-wPBE"}, "run_in": "LC-ωPBE", "as_run": ["The DFT code calculated the crystal as relaxed in r²SCAN+U, with no atom moved and in its magnetic order, in LC-ωPBE, which has no exact exchange at short range and 100% at long range, on PBE."], "in_general": "CAM-B3LYP (Yanai et al., 2004) and LC-ωPBE (Vydrov and Scuseria, 2006) lack a crystal's screening. Spin–orbit coupling and zero-point motion are left out. Allowing for those, in our tests CAM-B3LYP's gaps were 1 to 3 eV too wide in semiconductors and main-group oxides, and LC-ωPBE's 4 to 5, reaching 5 and 7 with partly filled d shells. CAM-B3LYP was within about 1 eV in alkali halides and alkaline-earth fluorides. The DFT code gives the levels and the moments. Our own scripts find the band edges, taking levels between the k-mesh's points from a like hybrid of shorter range."}, "notes": ["The DFT code calculated the crystal as relaxed in r²SCAN+U, with no atom moved and in its magnetic order, in LC-ωPBE, which has no exact exchange at short range and 100% at long range, on PBE."], "values": {"band_gap_by_LC-ωPBE_in_eV": 8.45}, "structure": {"cell": {"a": 12.394}, "sites": [["Y", "24c", 0.125, 0, 0.25], ["Fe", "16a", 0, 0, 0], ["Fe", "24d", 0.375, 0, 0.25], ["O", "96h", 0.0268, 0.0568, 0.6507]], "relaxed_in": "r²SCAN+U (U = 2.5 eV on Fe)", "starting_structure": "a measured one from the Crystallography Open Database"}, "notes_on_the_results": {"notes": ["Band gap (LC-ωPBE): 8.45 eV, from the top of the valence bands at Γ in the majority spin to the bottom of the conduction bands at Γ in the other. The least direct gap within one spin is 8.59 eV, at Γ. r²SCAN+U's own gap is 2.24 eV, and its least direct gap within one spin is 2.35 eV.", "Moments in LC-ωPBE: Fe1 4.04 (3.98 before), Fe2 3.74 (3.71 before) μB, with a net moment of 5.00 μB per formula unit."]}, "run_times": {"this_calculation": ["LC-ωPBE single point (80 atoms, 2×2×2 k-mesh, spin-polarised): 7.6 min on 32 vCPUs (AMD EPYC)."]}}